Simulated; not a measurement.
{"formula": "Ti", "space_group": "P6_3/mmc", "property": "sound speeds, the Debye temperature, and rough estimates of the thermal conductivity", "method": {"name": "Christoffel's equation for sound, starting from the crystal as relaxed in BLYP", "program": "dft", "run_in": "BLYP", "by_quantity": ["Debye temperature, longitudinal speed of sound, transverse speed of sound: BLYP, from the elastic constants"], "in_general": "The elastic constants, from strained cells in the ground state's own method, give the speeds and the Debye temperature. Cahill's model gives the conductivity of a glass, and Slack's formula a rough one for the crystal, with no scattering calculated and the anharmonicity guessed from Poisson's ratio. In our test on 51 measured crystals, with r²SCAN's elastic constants, Slack's was typically off by a factor of 2.6, either way. The ground state's own program gives the stresses. Our own scripts fit the elastic constants to them, and apply the published formulas."}, "structure": {"cell": {"a": 2.962, "c": 4.682}, "sites": [["Ti", "2c", "1/3", "2/3", 0.25]], "relaxed_in": "BLYP", "starting_structure": "a measured one from the Crystallography Open Database"}, "values": {"longitudinal_sound_speed_of_a_polycrystal_in_km/s": 6.02, "shear_sound_speed_of_a_polycrystal_in_km/s": 3.08, "Debye_mean_of_the_sound_speeds_in_km/s": 3.44, "highest_sound_speed_in_any_direction_in_km/s": 6.19, "lowest_sound_speed_in_any_direction_in_km/s": 2.91, "acoustic_impedance_of_a_polycrystal_in_MRayl": 26.9, "Debye_temperature_from_the_elastic_constants_in_K": 393, "least_lattice_thermal_conductivity_at_300_K_by_Cahill's_model_in_W/(m_K)": 0.88, "lattice_thermal_conductivity_at_300_K_by_Slack's_formula_in_W/(m_K)": null}, "notes_on_the_results": {"notes": ["Sound, from the elastic constants by the DFT code's BLYP: in a polycrystal 6.02 km/s lengthwise and 3.08 in shear, from a bulk modulus of 106 GPa, a shear modulus of 42.3 GPa and a density of 4.47 g/cm³. Its acoustic impedance is 26.9 MRayl.", "The three waves' speeds in km/s are 6.06, 3.17 and 2.91 along a; 6.19, 2.91 and 2.91 along c. Over all directions they range from 2.91 to 6.19.", "Debye temperature: 393 K, from a mean speed of 3.44 km/s, which is over the single crystal's directions and weights the slowest waves most.", "Cahill's model gives 0.88 W/(m K) at 300 K for the conductivity that its lattice would have as a glass, which is roughly the least that it could have.", "In BLYP it is a metal, whose electrons carry and scatter heat, so Slack's estimate is left out."]}, "run_times": {"this_calculation": ["BLYP relaxation in a fixed cell for the elastic constants, 2 runs (2 atoms, 14,112 k-points, 1 step): 4 s each on 4 vCPUs (AMD EPYC).", "BLYP relaxation in a fixed cell for the elastic constants, 2 runs (2 atoms, 14,112 k-points, 3 steps): 17 to 21 s each on 16 vCPUs.", "Together these used 11 vCPU-minutes."]}}